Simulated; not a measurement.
{"formula": "NaMoH2F8", "space_group": "Cccm", "property": "refractive index and optical absorption", "method": {"name": "r²SCAN+U by independent particles, moved to HSE06's gap, without excitons, local fields, phonons or spin–orbit coupling", "program": "dft", "known_error": "We have no test on magnets, and in our tests on 54 other crystals with direct gaps over 1.2 eV, it missed the refractive index measured below the gap by 3% on average."}, "notes": ["In a magnet one shift for all transitions is crude, and those within an ion's own shell, which colour many such crystals, are missing.", "The onsets share the error of HSE06's gap. In our one test on a magnet of a 4d or 5d metal HSE06's gap was about 2 eV wider than the measured one, and in 44 magnetic insulators of 3d metals it missed by 0.7 eV on average.", "Coordinates of k are in the reciprocal axes of the conventional cell.", "The remaining notes are on the crystal's structure and ground state.", "The gap in r²SCAN+U may be too narrow, but a U on Mo or W can also open a gap in a crystal that is really a metal.", "r²SCAN+U can choose the wrong magnetic order, or give one to a crystal that really has none.", "A U can give moments to a compound with one d electron that really has none, as it does the metal SrVO₃, and VO₂, whose ions really pair."], "caution": "The crystal's structure or ground state is in some doubt; see the notes after the results.", "structure": {"cell": {"a": 6.306, "b": 12.467, "c": 7.968}, "sites": [["Na", "4a", 0, 0, 0.25], ["Mo", "4e", 0.25, 0.25, 0], ["H", "8l", 0.2157, 0.6189, 0], ["F", "8l", 0.045, 0.7117, 0], ["F", "8l", 0.1872, 0.9397, 0], ["F", "16m", 0.2064, 0.1487, 0.1704]], "relaxed_in": "r²SCAN+U (U = 2.7 eV on Mo)", "starting_structure": "a calculated one from the Open Quantum Materials Database"}, "values": {"refractive_index_at_long_wavelengths": 1.51, "electronic_permittivity": 2.27, "refractive_index_at_589_nm": 1.53, "refractive_index_at_589_nm_by_polarisation": {"along a": 1.51, "along b": 1.54, "along c": 1.53}, "birefringence_at_long_wavelengths": 0.025, "birefringence_at_589_nm": 0.027, "abbe_number": null, "onset_of_direct_absorption_at_1_per_μm_eV": 5.32, "onset_above_band_gap_eV": 3.01, "onset_of_direct_absorption_at_10_per_μm_eV": 5.58, "direct_absorption_at_589_nm_per_μm": 0, "efficiency_of_an_ideal_solar_cell_0.5_μm_thick_by_direct_absorption_percent": 0.4}, "ground_state": {"method": "r²SCAN+U", "program": "dft", "energy_above_hull_meV_per_atom": 0, "magnetic_order": "antiferromagnetic", "kind_of_order_is_decided_in_this_method": false}, "notes_on_the_results": {"notes": ["Every transition is moved up by 0.52 eV, which makes the least direct gap 2.31 eV, as in HSE06. That is also its band gap.", "The transition across r²SCAN+U's least direct gap, at the zone-boundary point k = (0.5, 0.5, 0.5), is forbidden or nearly so: its Kane energy 2|p|²/m is under 0.01 eV. No transition at that point up to 3.0 eV higher has a mean Kane energy of 1 eV.", "Direct absorption that is under 1 per μm, but can still matter in a thick piece, begins at the least direct gap of 2.31 eV.", "Some polarisation reaches 1 per μm at 5.30 eV, and at 5.40 eV all of them do, a spread of 0.10 eV. By axis, it is first reached at 5.30 eV along a, 5.33 eV along b and 5.40 eV along c.", "Up to 9 eV, the mean ε₂, smoothed by 0.1 eV, has peaks of 2.7 at 6.3 eV and 1.2 at 7.6 eV.", "The mean index rises by 0.0140 from 656 to 486 nm, for an Abbe number of 37.6, which doesn't count, since the crystal absorbs at or near those wavelengths.", "Sunlight (AM1.5G) offers 8.8 mA/cm² above the band gap of 2.31 eV, of which a film 500 nm thick on a mirror, with no reflection at its front, absorbs 0.2. With only the radiative loss of a perfect absorber with that gap, a film's efficiency would be 0.4%.", "The remaining notes are on the crystal's structure and ground state.", "The magnetic order is undecided, since the lowest states are too close to rank with confidence.", "The gap depends on the order: in r²SCAN+U and on the same k-points, another state, with a net moment of 1.0 μB per formula unit, has a gap that is 0.08 eV narrower."]}, "run_times": {"this_property": ["HSE06 single point (24 atoms, 32 k-points, spin-polarised): 47 s on 16 vCPUs (Intel Xeon).", "r²SCAN+U single point with independent-particle optics (24 atoms, 144 k-points, 72-point k-mesh for the optics, 160 bands, k·p interpolation between the k-points, spin-polarised): 55 s on 16 vCPUs (Intel Xeon).", "r²SCAN+U single point with independent-particle optics (24 atoms, 144 k-points, 1 k-point for the optics, 44 empty bands, spin-polarised): 49 s on 16 vCPUs (Intel Xeon).", "Together these used 40 vCPU-minutes."]}}